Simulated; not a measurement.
{"property": "core-level binding energies and their shifts (XPS)", "surface": "α-cristobalite SiO₂(101) with 4.9 single silanols per nm²", "species": "Al(OiPr)3 (triisopropoxoaluminium), adsorbed whole. Its Al is bonded to 1 O of the surface. It accepts 2 hydrogen bonds.", "structure_from": "r²SCAN+rVV10 in our DFT code relaxed it, after a search with a learned potential. It's the lowest structure found in which the adsorbate stays whole, and its reactions, which may lead lower, weren't searched for. In that functional it lies at -2.15 eV from the clean slab and the free adsorbate.", "series": ["Core levels after adsorption of compounds of Al on α-cristobalite SiO₂(101) with 4.9 single silanols per nm², changing the ligands", "Core levels after adsorption of Al(OiPr)3 on the metals, nitrides and oxides that meet in selective deposition, changing the surface"], "slab": "The slab was cut from the bulk crystal, with two sheets of tetrahedra. Its lowest layers are held at the bulk's places, and their cut bonds are capped with H. Its top was annealed with the learned potential PET-MAD-S 1.6, and r²SCAN+rVV10 then chose among several forms. Here its cell has 67 O, 32 Si, 37 H, Al and 9 C in all, on 1.63 nm², which makes 0.61 of the added species per nm².", "definition": "A binding energy is the energy that takes one electron out of that atom's core shell, with the other electrons relaxed and the nuclei held, as in the main line of an X-ray photoelectron spectrum (XPS). It counts from the clean face's vacuum level, with the substrate's own lines held where they are on the clean face, as spectra are aligned in practice. A measured spectrum counts from the sample's Fermi level, and so lies several eV lower, so it's the distances between the lines here, the substrate's included, that compare with one. A shift is this line less the other, so that a positive one is a higher binding energy. Its initial-state part is the change in the depth of the shell's Kohn–Sham level without a hole, and its final-state part is the rest, which is negative where the hole is better screened. Satellites, multiplets and vibrations are left out.", "method": "Plane-wave PAW DFT in VASP 6.6.1, in r²SCAN, HSE06 and PBEsol, all on that one structure, with a cutoff of 450 eV, real-space projectors, Gaussian smearing of 0.05 eV, the Γ point, and the Coulomb kernel cut off across the vacuum. The PAW files are O, Si_GW, H, Al_GW and C. Each energy is the difference of two self-consistent total energies, with and without the hole (ΔSCF). The hole is spherical and has no spin, and the rest of the core is frozen. The runs have no spin. The electron leaves the slab. Our own classical correction turns the thin slab, with a hole in every cell, into a thick solid with one hole. It treats the hole as a charge in a layered dielectric (after Komsa and Pasquarello, Phys. Rev. Lett. 110, 095505, 2013), whose permittivity is the slab's own answer to a field in r²SCAN. With a hole the bands' fillings are held, with few or no empty bands, so VASP's warnings of too few bands and of their order are expected. The energy is minimised until a step gains under 3 meV, or for at most 16 steps (twice, if those still gain over 30), in PBEsol from the ground state's orbitals, and then in each other functional from the last one's. That aims at the state which grows out of the ground state, though where the hole pulls an empty level down, electrons can drift into it. Charges are Bader's, from critic2, and count the hole's own. They're only a rough guide to a shift, since a hole makes its atom's basin swell, and the border between two atoms of one element moves easily. So a species' gain of Bader electrons overstates what the hole draws from the slab, most of all where its atom is bonded to the surface. A bond here is a distance within about 0.4 Å of the sum of two covalent radii.", "scale": "The calculation gives only differences, so each functional is made to match one measured line of each element, which no shift depends on: Al 2p3/2 at 72.7 eV from the Fermi level in aluminium (as given by Preobrajenski et al., 2021), with HSE06 made to match r²SCAN on AlCl3 gas instead; O 1s at 539.9 eV in H2O gas (as given by Ozaki et al., 2016); C 1s at 290.84 eV in CH4 gas (as given by Wang and Chong, 2025); Si 2p3/2 at 107.1 eV in SiH4 gas (our estimate from the 107.3 eV that Ozaki et al., 2016 give for Si 2p, which we take for the doublet's centre). ", "known_errors": "Our lab check was on OH, water and small molecules on oxides, half of them on TiO₂. r²SCAN missed 14 measured shifts between two lines of one element in one sample by 0.30 eV on average, or 11% of their mean size (HSE06 by 0.31 eV and PBEsol by 0.29 eV), and by 1.1 at most, and had the right sign in 14 of the 14 of 0.2 eV or more. It missed 4 distances between lines of unlike elements by 0.34 eV on average, or 0.16% (HSE06 by 0.26 eV and PBEsol by 0.53 eV), and by 0.5 at most. That met our own marks. It had no case like this one, with such a species on this sort of substrate, so these values' errors may be larger. The scale of Al is set in a metallic crystal, and carries over to other materials less well. On such scales r²SCAN's binding energies of gases were off from measurements by -0.1 to +0.1 eV for Sn, -1.2 to -0.3 eV for Ti, -1.1 to -0.3 eV for Cr, +0.3 to +0.4 eV for Fe and +0.2 to +0.9 eV for Co (at most 0.3%), and no other element was tested. A distance between such a line and another element's has that error too, and shifts between like compounds should be surer. On the molecules by which we chose the PAW files, r²SCAN's shifts differed on average from those of all-electron PySCF, whose whole core relaxes, by 0.15 eV for Al (6%; 6 molecules; 0.09 eV in the final-state part alone), 0.03 eV for O (2%; 8 molecules; 0.05 eV in the final-state part alone), 0.05 eV for C (1%; 10 molecules; 0.03 eV in the final-state part alone) and 0.18 eV for Si (7%; 6 molecules; 0.11 eV in the final-state part alone). In tests on a few insulators and semiconductors, a line moved by 0.03 eV on average and 0.16 at most with the holes twice as far apart, at the same coverage (21 holes, in PBEsol); by 0.03 eV on average and 0.10 at most with a thicker slab (9 holes, in PBEsol); by 0.01 eV on average and 0.08 at most with a finer k-mesh (15 holes, in PBEsol); by 0.03 eV on average and 0.13 at most with a cutoff of 600 eV and exact projectors (9 holes, in r²SCAN). Between our thin slabs of one compound, the distance of the substrate's own lines from each other varies by up to about 0.4 eV (0.7 in SrTiO₃). No shift of a surface species from a free molecule was checked against measurements, and such a one also has the error of the face's vacuum level. The lines are for this coverage, and include the field of the species in the other cells. In three PBEsol tests outside metals, a quarter of the coverage moved a line by 0.14 to 0.37 eV, or 14 to 27% of the species' change to the vacuum level. A line also depends on its structure: bonds 0.02 Å shorter moved one molecule's Hf 4f by 0.22 eV.", "substrate": {"about": "Its own lines are of a hole on one atom near the clean slab's middle, which is only 4 Å under its outermost atoms, moved by their initial-state shifts to the mean of that element's atoms there.", "binding_energy_eV": {"Si 2p3/2": {"r²SCAN": 108.64, "HSE06": 108.69, "PBEsol": 108.4}, "O 1s": {"r²SCAN": 537.97, "HSE06": 537.95, "PBEsol": 537.94}}, "electronic_permittivity_in_the_slab's_middle_in_r²SCAN": 2.2, "change_of_the_vacuum_level_from_the_clean_face's_in_r²SCAN_eV": -0.18}, "lines": [{"line": "Al 2p3/2", "atom": "Al1", "which_is": "Al in Al(OiPr)3, bonded to 3 O, and to O of the surface", "atoms_like_it_with_itself": 1, "bond_lengths_ang": {"O": [1.7, 1.73, 1.74], "surface O": [1.92]}, "height_over_the_clean_face's_outermost_heavy_atom_ang": 1.6, "binding_energy_eV": {"r²SCAN": 79.48, "HSE06": 79.46, "PBEsol": 79.31}, "shifts": [{"from": "free Al(OiPr)3's Al bonded to 3 O", "eV": {"r²SCAN": -0.37, "HSE06": -0.43, "PBEsol": -0.4}, "initial-state_part_in_r²SCAN_eV": 0.24, "final-state_part_in_r²SCAN_eV": -0.61}], "in_r²SCAN": {"bader_charge_without_and_with_the_hole_e": [2.48, 2.94], "species'_gain_of_bader_electrons_with_the_hole": 0.14, "correction_for_the_hole's_images_already_included_eV": 2.24}}, {"line": "O 1s", "atom": "O2", "which_is": "O in Al(OiPr)3, bonded to C and Al", "atoms_like_it_with_itself": 1, "bond_lengths_ang": {"C": [1.41], "Al": [1.7]}, "height_over_the_clean_face's_outermost_heavy_atom_ang": 2.8, "binding_energy_eV": {"r²SCAN": 536.29, "HSE06": 536.24, "PBEsol": 536.38}, "shifts": [{"from": "the substrate's own line", "eV": {"r²SCAN": -1.68, "HSE06": -1.71, "PBEsol": -1.56}, "initial-state_part_in_r²SCAN_eV": -1.61, "final-state_part_in_r²SCAN_eV": -0.07}, {"from": "free Al(OiPr)3's O bonded to C and Al", "eV": {"r²SCAN": -0.64, "HSE06": -0.66, "PBEsol": -0.66}, "initial-state_part_in_r²SCAN_eV": -0.16, "final-state_part_in_r²SCAN_eV": -0.48}], "in_r²SCAN": {"bader_charge_without_and_with_the_hole_e": [-1.41, -0.78], "species'_gain_of_bader_electrons_with_the_hole": 0.07, "correction_for_the_hole's_images_already_included_eV": 2.31}}, {"line": "O 1s", "atom": "O3", "which_is": "O in Al(OiPr)3, bonded to C and Al", "atoms_like_it_with_itself": 2, "bond_lengths_ang": {"C": [1.44], "Al": [1.73]}, "hydrogen_bonds": ["accepted from O, 1.79 Å from the H"], "height_over_the_clean_face's_outermost_heavy_atom_ang": 1.3, "binding_energy_eV": {"r²SCAN": 536.53, "HSE06": 536.49, "PBEsol": 536.64}, "shifts": [{"from": "the substrate's own line", "eV": {"r²SCAN": -1.45, "HSE06": -1.47, "PBEsol": -1.31}, "initial-state_part_in_r²SCAN_eV": -1.16, "final-state_part_in_r²SCAN_eV": -0.29}, {"from": "free Al(OiPr)3's O bonded to C and Al", "eV": {"r²SCAN": -0.4, "HSE06": -0.42, "PBEsol": -0.41}, "initial-state_part_in_r²SCAN_eV": 0.28, "final-state_part_in_r²SCAN_eV": -0.68}], "in_r²SCAN": {"bader_charge_without_and_with_the_hole_e": [-1.37, -0.77], "species'_gain_of_bader_electrons_with_the_hole": 0.09, "range_of_the_like_atoms'_initial-state_shifts_from_this_one_eV": [0.0, 0.15], "correction_for_the_hole's_images_already_included_eV": 2.23}}, {"line": "C 1s", "atom": "C4", "which_is": "C in Al(OiPr)3, bonded to H, O and 2 C", "atoms_like_it_with_itself": 3, "bond_lengths_ang": {"H": [1.1], "O": [1.41], "C": [1.52, 1.52]}, "height_over_the_clean_face's_outermost_heavy_atom_ang": 3.1, "binding_energy_eV": {"r²SCAN": 291.56, "HSE06": 291.6, "PBEsol": 291.57}, "shifts": [{"from": "free Al(OiPr)3's C bonded to H, O and 2 C", "eV": {"r²SCAN": -0.37, "HSE06": -0.38, "PBEsol": -0.4}, "initial-state_part_in_r²SCAN_eV": 0.15, "final-state_part_in_r²SCAN_eV": -0.52}], "in_r²SCAN": {"bader_charge_without_and_with_the_hole_e": [0.62, -0.53], "species'_gain_of_bader_electrons_with_the_hole": 0.05, "range_of_the_like_atoms'_initial-state_shifts_from_this_one_eV": [-0.04, 0.16], "correction_for_the_hole's_images_already_included_eV": 2.34}}, {"line": "C 1s", "atom": "C5", "which_is": "C in Al(OiPr)3, bonded to 3 H and C", "atoms_like_it_with_itself": 6, "bond_lengths_ang": {"H": [1.09, 1.09, 1.09], "C": [1.52]}, "height_over_the_clean_face's_outermost_heavy_atom_ang": 2.1, "binding_energy_eV": {"r²SCAN": 289.78, "HSE06": 289.8, "PBEsol": 289.77}, "shifts": [{"from": "free Al(OiPr)3's C bonded to 3 H and C", "eV": {"r²SCAN": -0.49, "HSE06": -0.49, "PBEsol": -0.52}, "initial-state_part_in_r²SCAN_eV": 0.13, "final-state_part_in_r²SCAN_eV": -0.62}], "in_r²SCAN": {"bader_charge_without_and_with_the_hole_e": [0.02, -1.1], "species'_gain_of_bader_electrons_with_the_hole": 0.04, "range_of_the_like_atoms'_initial-state_shifts_from_this_one_eV": [-0.06, 0.18], "correction_for_the_hole's_images_already_included_eV": 2.28}}, {"line": "O 1s", "atom": "O6", "which_is": "surface O bonded to H and Si, and to Al of the species", "atoms_like_it_with_itself": 1, "bond_lengths_ang": {"H": [0.98], "Si": [1.68], "species Al": [1.92]}, "height_over_the_clean_face's_outermost_heavy_atom_ang": 0.0, "binding_energy_eV": {"r²SCAN": 539.84, "HSE06": 539.85, "PBEsol": 539.71}, "shifts": [{"from": "the substrate's own line", "eV": {"r²SCAN": 1.87, "HSE06": 1.9, "PBEsol": 1.77}, "initial-state_part_in_r²SCAN_eV": 1.63, "final-state_part_in_r²SCAN_eV": 0.24}], "in_r²SCAN": {"bader_charge_without_and_with_the_hole_e": [-1.55, null], "correction_for_the_hole's_images_already_included_eV": 2.12}}], "agreement_of_the_functionals": {"shifts_whose_sign_they_agree_on": 8, "shifts_whose_sign_they_disagree_on": 0, "their_mean_span": "0.07 eV, or 8% of the shifts' mean size"}, "clean_face's_top_atoms'_binding_energies_in_r²SCAN_eV": ["O bonded to H and Si, 0.3 Å deep: 538.52", "O bonded to 2 Si, 1.3 Å deep: 538.13", "O bonded to 2 Si, 1.9 Å deep: 538.04", "O bonded to 2 Si, 2.9 Å deep: 537.98"], "structure": {"about": "In Å, with z along the outward normal. The atoms with lines are numbered, and the rest of the species and the slab's nearest atoms follow.", "cell_ang": [[12.857, 0.0, 0.0], [-2.052, 12.692, 0.0], [0.0, 0.0, 23.0]], "atoms": ["Al1 0.00 0.00 0.00", "O2 1.22 -0.08 1.18", "O3 -0.67 1.56 -0.31", "C4 2.33 -0.91 1.44", "C5 3.47 -0.62 0.46", "O6 0.83 -0.55 -1.64", "C 1.22 3.08 -0.30", "C -0.19 2.82 0.20", "C -0.29 2.86 1.71", "H 1.24 3.05 -1.39", "H 1.57 4.07 0.01", "H 1.91 2.33 0.09", "H -0.85 3.59 -0.22", "H 0.00 3.84 2.09", "H -1.32 2.66 2.03", "H 0.37 2.11 2.15", "C -2.16 -3.38 0.44", "C -1.81 -2.01 0.98", "C -3.03 -1.26 1.49", "O -1.19 -1.27 -0.07", "H -1.27 -3.88 0.05", "H -2.89 -3.29 -0.38", "H -2.60 -4.01 1.21", "H -1.09 -2.12 1.80", "H -3.51 -1.81 2.30", "H -2.74 -0.27 1.86", "H -3.75 -1.12 0.68", "C 1.94 -2.38 1.42", "H 1.53 -2.66 0.45", "H 1.19 -2.59 2.18", "H 2.81 -3.02 1.61", "H 2.69 -0.66 2.45", "H 4.37 -1.17 0.74", "H 3.20 -0.93 -0.56", "H 3.70 0.44 0.45", "H 0.81 -1.53 -1.70", "H -2.19 -1.00 -1.24", "Si 1.11 0.22 -3.11", "H -2.16 2.13 -1.13", "H 2.10 -3.83 -1.62", "O -2.79 -0.73 -1.99", "O -2.87 2.67 -1.54", "O 1.30 -0.98 -4.16", "O -0.21 1.06 -3.43", "O 2.39 1.16 -2.97", "O 1.21 -3.78 -2.00", "O 1.17 4.59 -3.66", "O -1.34 4.38 -2.94", "O 2.95 5.67 -1.97", "O 3.50 -2.13 -3.40", "O 3.52 3.54 -3.48", "Si 2.72 4.94 -3.41", "O -3.03 -5.15 -2.95", "H 3.86 5.61 -1.63", "O 4.46 -3.72 -1.61", "Si -2.61 3.36 -2.97", "O -1.89 -2.78 -3.48", "Si 3.45 1.99 -3.90", "Si -2.79 -1.43 -3.42"]}, "run_times": ["the ground state of a slab in VASP, in PBEsol and then r²SCAN and then HSE06, with its answer to a field (146 atoms): 2,057 s on 16 vCPUs (AMD EPYC).", "a core hole of a slab in VASP, in PBEsol and then r²SCAN and then HSE06, 6 runs (146 atoms): 746 to 915 s each on 16 vCPUs (AMD EPYC, Intel Xeon)."]}